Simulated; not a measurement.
{"formula": "Sr2In3Bi3", "space_group": "Pmmm", "property": "orbital make-up of the electronic states", "method": {"name": "r²SCAN+rVV10, with Löwdin's projections of the states", "program": "our DFT code", "known_error": "In our tests on 61 crystals, our DFT code and VASP agreed within 0.05 eV on a centre and 1 point on a share nine times in ten, but another choice of orbitals often changes a share by 10 to 60% of itself, and typically moves a centre by 0.1 eV, or by 0.3 for an early metal's d and 0.7 for a metal's p."}, "notes": ["Our DFT code projects the states on free atoms' orbitals, made orthogonal by Löwdin's method, and our own script averages over energy, so counts and shares are approximate.", "A shell's centre is the mean energy of the middle 80% of its filled states, over all its element's atoms, and its marks are the means around their 10% and 90% points. Its count includes its share of the bonds, so a formally empty shell has one too.", "Energies are from the Fermi level, and states are counted down to −17 eV. A shell may have gaps between its marks, so its centre is a mean and needn't be a level. Weight in a distant band can pull a mark far out, and the centre too.", "Densities of states are of both spins, and are converged to about 5%, except beside narrow peaks and in dips. Those at the Fermi level are averaged over about 0.1 eV, so beside a steep edge they take in its tail.", "The rest of the states lies in shells that aren't named, such as most elements' outer s, or in no orbital, as between the atoms. Most metals' empty p shells aren't projected on, so their neighbours' counts and shares take in part of that weight.", "The empty d shell of Sr is projected on for the shares, and not for the counts.", "The d shell of Sr is wide enough to take in part of the neighbours' states, so its weight at the Fermi level can be too high.", "These states are calculated without spin–orbit coupling, which would split Bi 6p and In 5p."], "values": {"filled_shells": {"In 5s": {"electrons_per_atom": 1.5, "centre_eV": -4.8, "lower_mark_eV": -6.8, "upper_mark_eV": -1.0}, "In 5p": {"electrons_per_atom": 1.9, "centre_eV": null, "lower_mark_eV": null, "upper_mark_eV": -0.6}, "Bi 6s": {"electrons_per_atom": 1.8, "centre_eV": -10.81, "lower_mark_eV": -11.8, "upper_mark_eV": -6.5}, "Bi 6p": {"electrons_per_atom": 3.5, "centre_eV": -2.39, "lower_mark_eV": -5.2, "upper_mark_eV": -0.6}}, "states_at_the_fermi_level_per_eV_per_atom": 0.37, "mean_states_per_eV_per_atom_in_ranges_from_the_fermi_level": {"−1.5 to 0 eV": 0.49, "−0.3 to 0 eV": 0.39, "0 to 0.3 eV": 0.38, "0 to 1.5 eV": 0.46}, "shares_at_the_fermi_level_percent": {"Bi 6p": 41, "In 5p": 27, "Sr 4d": 17, "In 5s": 9, "Bi 6s": 3, "the rest": 3}, "states_at_the_fermi_level_per_eV_per_atom_of_its_element": {"Sr 4d": 0.25, "In 5s": 0.089, "In 5p": 0.27, "Bi 6s": 0.026, "Bi 6p": 0.41}}, "structure": {"cell": {"a": 4.817, "b": 5.058, "c": 9.866}, "sites": [["Sr", "2q", 0, 0, 0.2515], ["In", "1e", 0, 0.5, 0], ["In", "2t", 0.5, 0.5, 0.2312], ["Bi", "1b", 0.5, 0, 0], ["Bi", "1d", 0.5, 0, 0.5], ["Bi", "1g", 0, 0.5, 0.5]], "relaxed_in": "r²SCAN+rVV10", "starting_structure": "a calculated one from the Alexandria database"}, "ground_state": {"method": "r²SCAN+rVV10", "program": "our DFT code", "energy_above_hull_meV_per_atom": 72, "magnetic_order": "none"}, "notes_on_the_results": {"notes": ["Part of In 5p lies far down, among the s bands, which pull its lower mark down to −8.5 eV, and can pull its centre too, which comes out at −2.69 eV, so neither is given as a value.", "Within 1.5 eV of the Fermi level the density of states, per eV and atom and averaged over about 0.1 eV, is highest (0.57) at +1.10 eV. Within 1.5 eV of the Fermi level it is lowest (0.37) at +0.10 eV."]}, "run_times": {"this_property": ["Our DFT code, r²SCAN+rVV10 single point with density of states, 2 runs (8 atoms, 224 k-points, 1,274-point k-mesh for the density of states): 24 to 33 s each on 16 vCPUs (AMD EPYC).", "Of these, the runs added for the analysis of the shells (methods run: r²SCAN+rVV10) used 6.4 vCPU-minutes.", "Of these, the runs added for the analysis of the Fermi level (methods run: r²SCAN+rVV10) used 8.8 vCPU-minutes.", "A calculation may also rest on runs that weren't added for it."]}}